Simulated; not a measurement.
{"formula": "RbPtUTe3", "space_group": "Cmcm", "property": "altermagnetism and spin splitting", "method": {"name": "r²SCAN+rVV10", "program": "dft", "known_error": "Its classing of a given order agreed with a second analysis for all 137 antiferromagnets in our tests, so it is as sure as the calculated order and structure."}, "notes": ["These values belong to the calculated collinear order, which may well not be the real one, and another order would have others.", "The values leave out spin–orbit coupling.", "The remaining notes are on the crystal's structure and ground state.", "A partly filled 5f shell has several states in r²SCAN, and a calculation can end in one that is up to 0.1 eV per atom above the lowest, with another gap and another ranking of the magnetic orders. In our tests, r²SCAN's volumes for metals with moments on uranium ran from 4% too small to 7% too large.", "The moments on uranium are the spins alone, without the orbital moment, which opposes the spin and is usually as large or larger. The real moments on uranium, and their order, may be quite different, and in many such metals they vanish.", "DFT can miss strong correlation in the 5f bands of uranium, so the real states at the Fermi level may be quite different.", "r²SCAN+rVV10 can give a metal moments that are too large, or that the real one lacks, and can choose the wrong order."], "caution": "The crystal's structure or ground state is in some doubt; see the notes after the results.", "values": {"is_altermagnet": false, "largest_spin_moment_within_a_sphere_μB": 2.09, "best_other_order_less_best_altermagnet_meV_per_magnetic_atom": -23}, "structure": {"cell": {"a": 4.142, "b": 16.649, "c": 11.123}, "sites": [["Rb", "4c", 0, 0.252, 0.25], ["Pt", "4c", 0, 0.5298, 0.25], ["U", "4a", 0, 0, 0], ["Te", "4c", 0, 0.9311, 0.25], ["Te", "8f", 0, 0.3699, 0.5594]], "relaxed_in": "r²SCAN+rVV10", "starting_structure": "a calculated one from the Alexandria database"}, "ground_state": {"method": "r²SCAN+rVV10", "program": "dft", "energy_above_hull_meV_per_atom": 43, "magnetic_order": "antiferromagnetic", "kind_of_order_is_decided_in_this_method": false}, "notes_on_the_results": {"notes": ["In the calculated order, spins are parallel out to 8.28 Å, and opposed in all of the U–U pairs at 8.58 Å and in none at 9.98 Å. The real crystal's pattern can be another.", "It isn't an altermagnet, since a translation takes one spin's atoms to the other's, which makes the two spins' bands the same at every k-point. Of the orders that were searched, the best altermagnet lies 23 meV per U higher. That compares the best order of each sort on the structure and k-points of the search's rougher runs, and so leaves out what each gains by relaxing.", "The remaining notes are on the crystal's structure and ground state.", "The magnetic order is undecided, since the lowest states are too close to rank with confidence."]}}